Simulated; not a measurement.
{"formula": "TaOBr3", "space_group": "C2/m", "property": "orbital make-up of the electronic states", "method": {"name": "r²SCAN+rVV10, with Löwdin's projections of the states", "program": "our DFT code", "known_error": "In our tests on 61 crystals, our DFT code and VASP agreed within 0.05 eV on a centre and 1 point on a share nine times in ten, but another choice of orbitals often changes a share by 10 to 60% of itself, and typically moves a centre by 0.1 eV, or by 0.3 for an early metal's d and 0.7 for a metal's p."}, "notes": ["Our DFT code projects the states on free atoms' orbitals, made orthogonal by Löwdin's method, and our own script averages over energy, so counts and shares are approximate.", "A shell's centre is the mean energy of the middle 80% of its filled states, over all its element's atoms, and its marks are the means around their 10% and 90% points. Its count includes its share of the bonds, so a formally empty shell has one too.", "What a shell has below the lowest energy that is counted, as in the 2s bands of N, O and F, is left out, so its count can be short.", "Energies are from the valence-band top, and states are counted down to −12 eV. A shell may have gaps between its marks, so its centre is a mean and needn't be a level. Weight in a distant band can pull a mark far out, and the centre too.", "The shares of the highest filled and the lowest empty state are means over any states that are degenerate with them. Those within 0.3 eV can differ, since a flatter band nearby can outweigh that state.", "The rest of the states lies in shells that aren't named, such as most elements' outer s, or in no orbital, as between the atoms. Most metals' empty p shells aren't projected on, so their neighbours' counts and shares take in part of that weight.", "These states are calculated without spin–orbit coupling, which would split Br 4p and Ta 5d.", "The remaining notes are on the crystal's structure and ground state.", "The gap of a halide in r²SCAN+rVV10 is typically 25 to 35% too narrow, by our tests."], "values": {"filled_shells": {"Ta 5d": {"electrons_per_atom": 2.7, "centre_eV": -3.17, "lower_mark_eV": -4.8, "upper_mark_eV": -1.2}, "O 2p": {"electrons_per_atom": 4.8, "centre_eV": -3.19, "lower_mark_eV": -5.5, "upper_mark_eV": -0.8}, "Br 4p": {"electrons_per_atom": 5.2, "centre_eV": -1.61, "lower_mark_eV": -3.5, "upper_mark_eV": -0.4}}, "shares_within_0.3_eV_of_the_valence_band_top_percent": {"Br 4p": 89, "O 2p": 9, "Ta 5d": 1, "the rest": 1}, "shares_within_0.3_eV_of_the_conduction_band_bottom_percent": {"Ta 5d": 72, "Br 4p": 25, "the rest": 3}, "shares_of_the_highest_filled_state_percent": {"Br 4p": 100}, "shares_of_the_lowest_empty_state_percent": {"Ta 5d": 71, "Br 4p": 26, "the rest": 4}}, "structure": {"cell": {"a": 13.383, "b": 3.809, "c": 11.617, "beta": 119.37}, "sites": [["Ta", "4i", 0.1233, 0, 0.1949], ["O", "4i", 0.3892, 0, 0.8243], ["Br", "4i", 0.1074, 0, 0.9539], ["Br", "4i", 0.1062, 0, 0.3937], ["Br", "4i", 0.3308, 0, 0.2929]], "relaxed_in": "r²SCAN+rVV10", "starting_structure": "a calculated one from the Open Quantum Materials Database"}, "ground_state": {"method": "r²SCAN+rVV10", "program": "our DFT code", "energy_above_hull_meV_per_atom": 0, "magnetic_order": "none"}, "run_times": {"this_property": ["Our DFT code, r²SCAN+rVV10 single point with density of states (10 atoms, 7×7×7 k-mesh, 16×16×16 k-mesh for the density of states): 50 s on 16 vCPUs (AMD EPYC)."]}}